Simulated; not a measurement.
{"formula": "SrMnGe2", "space_group": "P2_1/m", "property": "electric field gradients and quadrupole couplings", "method": {"name": "r²SCAN", "program": "dft", "known_error": "In our tests on 74 crystals, none a known magnet or with a U, 83 quadrupole couplings lay typically 10% from the measured ones, but small ones can be far off, and in four salts with nearly degenerate d orbitals Fe's Mössbauer splittings were mostly 1.6 to 3 times too large."}, "notes": ["The gradients are for atoms at rest. Vzz is the tensor's principal value of largest size. A coupling is the size of eQVzz/h, for the isotope's tabulated quadrupole moment Q (Stone, IAEA, INDC(NDS)-0833, 2021). A site's number counts its element's sites in the structure's order.", "The gradients are those of the magnetic state, whose order, uneven filling of the orbitals or slight distortion can give a site a gradient or an asymmetry that the structure's symmetry forbids. Where it makes a site's atoms differ, the largest is given. An NQR line leaves out the hyperfine field of that order, which would split it.", "The remaining notes are on the crystal's structure and ground state.", "r²SCAN can give a metal moments that are too large, or that the real one lacks, and can choose the wrong order."], "caution": "Some of these results are doubtful; see the notes after them.", "values": {"sites": {"Sr": {"Vzz_1e21_V_per_m2": -2.06, "asymmetry": 0.86, "isotope": "87Sr", "quadrupole_coupling_size_MHz": 15.2, "highest_NQR_line_MHz": 2.38}, "Mn": {"Vzz_1e21_V_per_m2": 1.0, "asymmetry": 0.69, "Vzz_axis": "along b", "isotope": "55Mn", "quadrupole_coupling_size_MHz": 7.98, "highest_NQR_line_MHz": 2.22}, "Ge1": {"Vzz_1e21_V_per_m2": 9.14, "asymmetry": 0.42, "isotope": "73Ge", "quadrupole_coupling_size_MHz": 43.3, "highest_NQR_line_MHz": 7.12}, "Ge2": {"Vzz_1e21_V_per_m2": -8.63, "asymmetry": 0.69, "isotope": "73Ge", "quadrupole_coupling_size_MHz": 40.9, "highest_NQR_line_MHz": 6.54}}}, "structure": {"cell": {"a": 4.72, "b": 4.258, "c": 9.118, "beta": 102.98}, "sites": [["Sr", "2e", 0.0903, 0.25, 0.2031], ["Mn", "2e", 0.3477, 0.25, 0.6324], ["Ge", "2e", 0.4614, 0.25, 0.9193], ["Ge", "2e", 0.7897, 0.25, 0.5127]], "relaxed_in": "r²SCAN", "starting_structure": "a calculated one from the Alexandria database"}, "ground_state": {"method": "r²SCAN", "program": "dft", "energy_above_hull_meV_per_atom": 84, "magnetic_order": "antiferromagnetic"}, "notes_on_the_results": {"notes": ["By Löwdin's projections, Mn's d orbitals hold 5.55 electrons, and dxy + dx²−y² − (dxz + dyz)/2 − dz² is +0.06, with z along the axis of Vzz. These counts move charge from anions to cations, so they compare only between sites with like neighbours, and to about 0.03 electron. A positive imbalance makes Vzz more positive, but uneven p orbitals, which aren't counted, often outweigh it.", "At Sr, Ge1 and Ge2, a coarser mesh of k-points may change the gradient by up to a quarter, or by 0.04 × 10²¹ V/m² where it is small.", "Where the asymmetry is near 1, Vzz's sign and axis say little.", "The remaining notes are on the crystal's structure and ground state.", "The crystal's relaxation began in space group Cmcm with 8 atoms in the primitive cell, and didn't keep that symmetry.", "Against the structure on which the magnetic orders were first compared, the lowest one's relaxation strains the crystal by up to 3.1% and shifts atoms by up to 0.16 Å."]}, "run_times": {"this_property": ["r²SCAN single point with electric field gradients, 2 runs (16 atoms, spin-polarised): 44 s (252 k-points) and 2.6 min (528 k-points) on 16 vCPUs.", "r²SCAN single point (16 atoms, 288 k-points, spin-polarised): 68 s on 16 vCPUs (AMD EPYC).", "Together these used 71 vCPU-minutes."]}}